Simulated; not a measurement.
{"formula": "Cs8ZrMo6O24", "space_group": "C2/m", "property": "electric field gradients and quadrupole couplings", "method": {"name": "r²SCAN", "program": "dft", "known_error": "In our tests on 74 crystals, 83 quadrupole couplings of various elements lay typically 10% from the measured ones, and within 25% four times in five, though small ones can be far off."}, "notes": ["The gradients are for atoms at rest. Vzz is the tensor's principal value of largest size. A coupling is the size of eQVzz/h, for the isotope's tabulated quadrupole moment Q (Stone, IAEA, INDC(NDS)-0833, 2021). A site's number counts its element's sites in the structure's order.", "The remaining notes are on the crystal's structure and ground state.", "In a wide-gap oxide of Ti, V, Nb, Ta, Mo or W, the gap in r²SCAN is typically 0 to 15% below the measured edge of absorption, by our tests."], "caution": "Some of these results are doubtful; see the notes after them.", "values": {"sites": {"Cs1": {"Vzz_1e21_V_per_m2": -10.5, "asymmetry": 0.56, "isotope": "133Cs", "quadrupole_coupling_size_MHz": 0.871, "highest_NQR_line_MHz": 0.181}, "Cs2": {"Vzz_1e21_V_per_m2": 9.61, "asymmetry": 0.89, "isotope": "133Cs", "quadrupole_coupling_size_MHz": 0.797, "highest_NQR_line_MHz": 0.156}, "Cs3": {"Vzz_1e21_V_per_m2": 8.55, "asymmetry": 0.54, "isotope": "133Cs", "quadrupole_coupling_size_MHz": 0.709, "highest_NQR_line_MHz": 0.147}, "Zr": {"Vzz_1e21_V_per_m2": -3.33, "asymmetry": 0.75, "isotope": "91Zr", "quadrupole_coupling_size_MHz": 14.2, "highest_NQR_line_MHz": 3.91}, "Mo1": {"Vzz_1e21_V_per_m2": -3.13, "asymmetry": 0.22, "isotope": "95Mo", "quadrupole_coupling_size_MHz": 1.66, "highest_NQR_line_MHz": 0.495}, "Mo2": {"Vzz_1e21_V_per_m2": 3.57, "asymmetry": 0.16, "isotope": "95Mo", "quadrupole_coupling_size_MHz": 1.9, "highest_NQR_line_MHz": 0.567}, "O1": {"Vzz_1e21_V_per_m2": 3.12, "asymmetry": 0.02, "Vzz_axis": "towards a neighbouring Mo", "isotope": "17O", "quadrupole_coupling_size_MHz": 1.93, "highest_NQR_line_MHz": 0.58}, "O2": {"Vzz_1e21_V_per_m2": 1.47, "asymmetry": 0.47, "Vzz_axis": "at 37° to its shortest bond (to Mo)", "isotope": "17O", "quadrupole_coupling_size_MHz": 0.907, "highest_NQR_line_MHz": 0.262}, "O3": {"Vzz_1e21_V_per_m2": -1.83, "asymmetry": 0.64, "Vzz_axis": "at 80° to its shortest bond (to Mo)", "isotope": "17O", "quadrupole_coupling_size_MHz": 1.13, "highest_NQR_line_MHz": 0.318}, "O4": {"Vzz_1e21_V_per_m2": 2.86, "asymmetry": 0.18, "Vzz_axis": "towards a neighbouring Mo", "isotope": "17O", "quadrupole_coupling_size_MHz": 1.77, "highest_NQR_line_MHz": 0.528}, "O5": {"Vzz_1e21_V_per_m2": -2.2, "asymmetry": 0.45, "Vzz_axis": "at 86° to its shortest bond (to Mo)", "isotope": "17O", "quadrupole_coupling_size_MHz": 1.36, "highest_NQR_line_MHz": 0.393}, "O6": {"Vzz_1e21_V_per_m2": -1.63, "asymmetry": 0.83, "Vzz_axis": "at 85° to its shortest bond (to Mo)", "isotope": "17O", "quadrupole_coupling_size_MHz": 1.01, "highest_NQR_line_MHz": 0.275}, "O7": {"Vzz_1e21_V_per_m2": -1.91, "asymmetry": 0.59, "Vzz_axis": "at 86° to its shortest bond (to Mo)", "isotope": "17O", "quadrupole_coupling_size_MHz": 1.18, "highest_NQR_line_MHz": 0.334}}}, "structure": {"cell": {"a": 10.401, "b": 19.494, "c": 8.353, "beta": 108.85}, "sites": [["Cs", "4g", 0, 0.3358, 0], ["Cs", "4i", 0.2115, 0, 0.1477], ["Cs", "8j", 0.1916, 0.327, 0.6108], ["Zr", "2c", 0, 0, 0.5], ["Mo", "4i", 0.3802, 0, 0.7037], ["Mo", "8j", 0.1013, 0.154, 0.7821], ["O", "4i", 0.2112, 0, 0.5382], ["O", "4i", 0.353, 0, 0.8984], ["O", "8j", 0.0091, 0.2242, 0.2738], ["O", "8j", 0.0138, 0.0746, 0.6863], ["O", "8j", 0.0242, 0.4277, 0.312], ["O", "8j", 0.1693, 0.1459, 0.0026], ["O", "8j", 0.2342, 0.171, 0.704]], "relaxed_in": "r²SCAN", "starting_structure": "a measured one from the Crystallography Open Database"}, "ground_state": {"method": "r²SCAN", "program": "dft", "energy_above_hull_meV_per_atom": 0, "magnetic_order": "none"}, "notes_on_the_results": {"notes": ["By Löwdin's projections, O1's p orbital along the axis of Vzz holds 1.57 electrons, and the two across it 1.68 each on average; O4's p orbital along the axis of Vzz holds 1.57 electrons, and the two across it 1.68 each on average; O5's p orbital along the axis of Vzz holds 1.64 electrons, and the two across it 1.56 each on average. These counts move charge from anions to cations, so they compare only between sites with like neighbours, and to about 0.03 electron. In our tests an imbalance of under 0.2 electron followed the gradient poorly.", "Where the asymmetry is near 1, Vzz's sign and axis say little."]}, "run_times": {"this_property": ["r²SCAN single point with electric field gradients (39 atoms, 48 k-points): 24 s on 16 vCPUs (AMD EPYC).", "r²SCAN single point (39 atoms, 48 k-points): 39 s on 16 vCPUs (AMD EPYC).", "Together these used 17 vCPU-minutes."]}}